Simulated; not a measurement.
{"formula": "Mg2TeO5", "space_group": "C2/c", "property": "dielectric response", "method": {"name": "r²SCAN perturbation theory, at 0 K", "program": "dft", "known_error": "In our tests against measurements, in r²SCAN, electronic permittivities of main-group and closed-shell compounds were typically 4% too high (65 crystals), and static ones under 20 were 4% off (85, mostly measured at room temperature)."}, "notes": ["The indices and the reflectance, at normal incidence, hold well below the gap and above the vibrations, and the polarisability is by Clausius and Mossotti's relation. A single permittivity is a mean over directions, and the single index and the reflectance follow from the mean electronic permittivity. The principal indices are listed lowest first, and the birefringence is their spread.", "Tensors have x along a and y in the plane of a and b, and a Born tensor is that of the atom at its site's listed position, with a row for each direction of the field. An element's sites are numbered in the structure's order.", "The listed frequencies are harmonic, at Γ and transverse, with each degenerate set given once. Stability away from Γ wasn't calculated.", "The values leave out spin–orbit coupling.", "The remaining notes are on the crystal's structure and ground state.", "The gap in r²SCAN is typically 20 to 30% too narrow, by our tests."], "structure": {"cell": {"a": 10.36, "b": 5.153, "c": 7.182, "beta": 112.34}, "sites": [["Mg", "8f", 0.1356, 0.4837, 0.2354], ["Te", "4a", 0, 0, 0], ["O", "4e", 0, 0.8192, 0.25], ["O", "8f", 0.0775, 0.3189, 0.4562], ["O", "8f", 0.1778, 0.1403, 0.1425]], "relaxed_in": "r²SCAN", "starting_structure": "a calculated one from the Alexandria database"}, "values": {"static_permittivity": 9.89, "electronic_permittivity": 3.29, "ionic_permittivity": 6.6, "refractive_index": 1.81, "principal_refractive_indices": [1.772, 1.829, 1.842], "birefringence": 0.071, "reflectance_below_the_gap": 0.084, "electronic_polarisability_Å3_per_formula_unit": 9.17, "static_permittivity_tensor": [[8.21, 0, -1.4], [0, 9.05, 0], [-1.4, 0, 12.4]], "electronic_permittivity_tensor": [[3.15, 0, -0.04], [0, 3.35, 0], [-0.04, 0, 3.39]], "born_charges_e": [{"site": "Mg", "mean": 2.17, "tensor": [[2.11, 0.19, 0.11], [0.07, 2.35, -0.22], [0.09, 0.14, 2.07]]}, {"site": "Te", "mean": 4.88, "tensor": [[4.45, 0.29, -0.49], [-0.13, 4.59, 0], [-0.53, -0.64, 5.62]]}, {"site": "O1", "mean": -2.1, "tensor": [[-1.55, 0, 0.75], [0, -1.89, 0], [0.77, 0, -2.85]]}, {"site": "O2", "mean": -1.82, "tensor": [[-1.54, -0.35, 0.16], [-0.32, -2.08, 0.09], [0.18, 0.17, -1.84]]}, {"site": "O3", "mean": -1.75, "tensor": [[-2.02, -0.06, -0.4], [-0.1, -1.62, -0.18], [-0.39, -0.12, -1.62]]}], "infrared_active_frequencies_cm-1": [153, 153, 201, 220, 258, 260, 278, 285, 299, 314, 366, 373, 388, 424, 439, 483, 495, 536, 562, 591, 693, 693, 741, 765], "permittivity_that_each_adds": [0.23, 0.24, 0.16, 0.04, 0.04, 1.48, 0.62, 0.1, 0.27, 0.55, 0.19, 0.06, 0.97, 0.1, 0.13, 0.0, 0.51, 0.18, 0.14, 0.21, 0.1, 0.07, 0.17, 0.02], "other_optical_frequencies_cm-1": [164, 191, 217, 253, 282, 297, 342, 351, 356, 401, 403, 431, 457, 532, 550, 569, 629, 652, 654, 756, 768], "highest_polar_longitudinal_frequency_cm-1": 842}, "ground_state": {"method": "r²SCAN", "program": "dft", "energy_above_hull_meV_per_atom": 10, "magnetic_order": "none"}, "notes_on_the_results": {"notes": ["Of the 6.60 that the ions add to the mean permittivity, 1.48 comes from the vibration at 260 cm⁻¹ (kinetic energy 66% O, 22% Mg and 11% Te), 0.97 from that at 388 cm⁻¹ (71% O and 25% Mg) and 0.62 from that at 278 cm⁻¹ (51% Mg, 25% Te and 24% O). The lowest vibration that adds 0.1 or more is at 153 cm⁻¹ (58% Te, 24% Mg and 18% O), and adds 0.23. The polar vibrations' mean frequency, weighted by what each adds and taken over inverse squares, is 289 cm⁻¹.", "The lowest optical vibration's kinetic energy is 58% Te, 24% Mg and 18% O, and the highest one's 95% O.", "The structure's symmetry forbids piezoelectricity."]}, "run_times": {"this_property": ["r²SCAN DFPT Γ-point phonons, permittivity and Born charges with their ground state (16 atoms, 60 k-points, further k-points of its own for the field's response): 57 s on 4 vCPUs (AMD EPYC 9R45)."]}}